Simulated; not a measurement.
{"formula": "Ti4CuAuN2", "space_group": "P-6m2", "property": "orbital make-up of the electronic states", "method": {"name": "r²SCAN, with Löwdin's projections of the states", "program": "our DFT code", "known_error": "In our tests on 61 crystals, our DFT code and VASP agreed within 0.05 eV on a centre and 1 point on a share nine times in ten, but another choice of orbitals often changes a share by 10 to 60% of itself, and typically moves a centre by 0.1 eV, or by 0.3 for an early metal's d and 0.7 for a metal's p."}, "notes": ["Our DFT code projects the states on free atoms' orbitals, made orthogonal by Löwdin's method, and our own script averages over energy, so counts and shares are approximate.", "A shell's centre is the mean energy of the middle 80% of its filled states, over all its element's atoms, and its marks are the means around their 10% and 90% points. Its count includes its share of the bonds, so a formally empty shell has one too.", "What a shell has below the lowest energy that is counted, as in the 2s bands of N, O and F, is left out, so its count can be short.", "Energies are from the Fermi level, and states are counted down to −12 eV. A shell may have gaps between its marks, so its centre is a mean and needn't be a level. Weight in a distant band can pull a mark far out, and the centre too.", "Densities of states are of both spins, and are converged to about 5%, except beside narrow peaks and in dips. Those at the Fermi level are averaged over about 0.1 eV, so beside a steep edge they take in its tail.", "The rest of the states lies in shells that aren't named, such as most elements' outer s, or in no orbital, as between the atoms. Most metals' empty p shells aren't projected on, so their neighbours' counts and shares take in part of that weight.", "These states are calculated without spin–orbit coupling, which would split Au 5d."], "values": {"filled_shells": {"Ti 3d": {"electrons_per_atom": 2.7, "centre_eV": -2.5, "lower_mark_eV": -6.1, "upper_mark_eV": -0.4}, "Cu 3d": {"electrons_per_atom": 9.7, "centre_eV": -3.06, "lower_mark_eV": -3.6, "upper_mark_eV": -2.2}, "Au 5d": {"electrons_per_atom": 9.6, "centre_eV": -4.97, "lower_mark_eV": -6.3, "upper_mark_eV": -3.3}, "N 2p": {"electrons_per_atom": 4.1, "centre_eV": -5.61, "lower_mark_eV": -6.8, "upper_mark_eV": -4.5}}, "states_at_the_fermi_level_per_eV_per_atom": 0.35, "mean_states_per_eV_per_atom_in_ranges_from_the_fermi_level": {"−1.5 to 0 eV": 0.67, "−0.3 to 0 eV": 0.49, "0 to 0.3 eV": 0.56, "0 to 1.5 eV": 0.65}, "shares_at_the_fermi_level_percent": {"Ti 3d": 77, "Cu 3d": 5, "N 2p": 3, "Au 5d": 2, "the rest": 13}, "states_at_the_fermi_level_per_eV_per_atom_of_its_element": {"Ti 3d": 0.54, "Cu 3d": 0.15, "Au 5d": 0.061, "N 2p": 0.042}}, "structure": {"cell": {"a": 2.993, "c": 13.263}, "sites": [["Ti", "2g", 0, 0, 0.33], ["Ti", "2h", "1/3", "2/3", 0.157], ["Cu", "1a", 0, 0, 0], ["Au", "1d", "1/3", "2/3", 0.5], ["N", "2i", "2/3", "1/3", 0.2441]], "relaxed_in": "r²SCAN", "starting_structure": "a calculated one from the Open Quantum Materials Database"}, "ground_state": {"method": "r²SCAN", "program": "our DFT code", "energy_above_hull_meV_per_atom": 103, "magnetic_order": "none"}, "notes_on_the_results": {"notes": ["Within 1.5 eV of the Fermi level the density of states, per eV and atom and averaged over about 0.1 eV, is highest (1.38) at +1.45 eV. Within 1.5 eV of the Fermi level it is lowest (0.31) at +1.05 eV."]}, "run_times": {"this_property": ["Our DFT code, r²SCAN single point with density of states (8 atoms, 588 k-points, 3,125-point k-mesh for the density of states): 75 s on 4 vCPUs (Intel Xeon)."]}}